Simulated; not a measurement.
{"formula": "Mg3ZnTe4", "space_group": "P-43m", "property": "Pockels effect", "method": {"name": "r²SCAN perturbation theory for χ⁽²⁾, the Raman tensors and the Born charges, and r²SCAN+rVV10 finite displacements for the vibrations at Γ, in a clamped cell at 0 K and at low optical frequency", "program": "The DFT code, with our own scripts for combining those by Veithen, Gonze and Ghosez's formula", "known_error": "In our tests on ten bulk crystals with gaps over 1.5 eV in r²SCAN, a main entry was typically 16% from the measured one and 0.6 to 1.3 times it, but three or four times off against films of AlN and GaN, and other entries were rougher."}, "notes": ["r is in Voigt's notation, with x, y and z along a, b and c. Symmetry gives the entries that aren't listed, and all change sign in the inverted crystal.", "Each largest value is over all polarisations of the light and directions of the field. The field's sense, which isn't given, is the one that makes r positive, and its parts' signs follow that.", "A field E changes the refractive index n by −n³rE/2.", "A direction in square brackets is a lattice vector's.", "The values leave out spin–orbit coupling.", "The remaining notes are on the crystal's structure and ground state.", "The gap in r²SCAN+rVV10 is typically 20 to 30% too narrow, by our tests.", "With spin–orbit coupling a gap in r²SCAN+rVV10 is usually too narrow, so it needn't be nearer the real one than the gap without."], "structure": {"cell": {"a": 6.352}, "sites": [["Mg", "3c", 0, 0.5, 0.5], ["Zn", "1a", 0, 0, 0], ["Te", "4e", 0.2421, 0.2421, 0.2421]], "relaxed_in": "r²SCAN+rVV10", "starting_structure": "a calculated one from the Alexandria database"}, "values": {"largest_r_pm_per_V": 2.16, "largest_n3r_pm_per_V": 28.4, "largest_n3r_over_the_permittivity_along_the_field_pm_per_V": 3.56, "of_the_largest_r": {"light_polarised": "along [111]", "field": "along [111]", "electrons_part_pm_per_V": 2.36, "ions_part_pm_per_V": -0.2, "clamped_permittivity_along_the_field": 7.98, "vibrations_that_give_most": [{"frequency_cm-1": 243, "part_pm_per_V": -0.2, "kinetic_energy": "83% on Mg and 16% on Te"}, {"frequency_cm-1": 162, "part_pm_per_V": -0.08, "kinetic_energy": "65% on Zn and 35% on Te"}, {"frequency_cm-1": 55, "part_pm_per_V": 0.07, "kinetic_energy": "68% on Te and 23% on Zn"}]}, "r_pm_per_V": {"r41": -1.87}, "electrons_parts_pm_per_V": {"r41": -2.04}, "ions_parts_pm_per_V": {"r41": 0.17}, "refractive_index": 2.36}, "ground_state": {"method": "r²SCAN+rVV10", "program": "dft", "energy_above_hull_meV_per_atom": 15, "magnetic_order": "none"}, "notes_on_the_results": {"notes": ["The electrons' response keeps r²SCAN's own gap, which is about 2.4 eV on its k-mesh, though a mesh can miss the band edges. The cell is clamped, as above its acoustic resonances, so the part that a piezoelectric strain adds is left out.", "The product n³r is largest for about the same light and field as r.", "The ratio of n³r to the clamped permittivity along the field is largest for about the same light and field as r."]}, "run_times": {"this_property": ["r²SCAN DFPT Raman tensors and χ⁽²⁾ with their ground state (8 atoms, 4×4×4 k-mesh, 5×5×5 k-mesh for the density and further k-points of its own for the field's response): 38 s on 16 vCPUs (AMD EPYC).", "r²SCAN+rVV10 finite-difference Γ-point phonons with their ground state (8 atoms, 54 k-points): 20 s on 16 vCPUs (AMD EPYC).", "r²SCAN DFPT permittivity and Born charges with their ground state (8 atoms, 54 k-points, further k-points of its own for the field's response): 31 s on 4 vCPUs (AMD EPYC).", "Together these used 18 vCPU-minutes."]}}